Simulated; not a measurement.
{"material": "amorphous Hf₅₉Si₂₃Y₁₈ oxide", "nominal_atomic_percent": {"Hf": 20.27, "O": 65.64, "Si": 7.9, "Y": 6.19}, "how_its_cells_were_made": "The learned potential PET-MAD-S 1.6 cooled 6 melts of about 98 atoms (starting temperature 4400 to 4500 K) at 97 to 290 K/ps, with its pressure corrected to DFT's, to 45% of their starting temperature, and then to 300 K in a few ps. VASP, in r²SCAN+rVV10 without spin, then relaxed each glass's atoms and volume at 0 K. Springs kept the hot anions from pairing. So fast a quench leaves more disorder than a real glass has, and the composition may really crystallise or unmix.", "cells": 6, "density": {"method": "The volume that VASP's r²SCAN+rVV10 gave after the learned potential's quench.", "known_error": "It was 4% from the measured density (root mean square) in 45 oxide glasses and dense films.", "g_per_cm3": 7.06}, "thermal_conductivity": {"method": "Calculated by the harmonic theory of Allen and Feldman, in r²SCAN+rVV10 without spin, by our plane-wave PAW DFT code. That relaxed each cell's atoms again at its volume, to 0.003 eV/Å, and found its force constants by perturbation theory, at 500 eV and Γ. They were interpolated to 4×4×4 wavevectors, with the long-ranged forces of the Born charges. A mode's diffusivity sums its couplings to the others by the heat flux, and we gave that sum's delta function a Gaussian's standard deviation of 1.2 meV, which is four spacings of the lower half of the modes. The modes have Bose–Einstein statistics, and the structure is frozen at every temperature. Anharmonicity, the long free paths of sound waves, any electrons' heat and a film's interfaces are left out.", "known_error": "It usually reads low, and it failed its check on films. For about 55 bulk oxide glasses at room temperature, it gave a median 0.8 of the measured value, and 0.65 to 1.1 for eight in ten. About a quarter of those were measured as diffusivities, which we multiplied by our own heat capacities. For 19 oxide and nitride films the median was 0.8 too, but that range was 0.5 to 1.6, and it predicted the changes between one laboratory's films no better than assuming none. In–Zn and In–Ga–Zn oxides read 0.45 to 0.75, and no oxide of Hf or Zr could be checked. Other temperatures are nearly unchecked, and the cold values can be much lower still, as Si₃N₄'s was at 100 K.", "numerical_tests": "In tests on three to fourteen oxide cells each, other k-points, a higher cutoff or HSE06 moved the value at 300 K by under 2%. Twice the atoms moved Al₂O₃'s by 2%, and SiO₂'s by −1 ± 8%. VASP's force constants, with our own sum, agreed within 3% in two cells.", "at_300_k_w_per_m_k": 0.727, "its_standard_error_over_the_cells": 0.01, "by_cell_at_300_k_w_per_m_k": {"1": 0.693, "2": 0.706, "3": 0.744, "4": 0.734, "5": 0.757, "6": 0.726}, "thermal_diffusivity_at_300_k_mm2_per_s": 0.31, "by_temperature_w_per_m_k": {"100 K": 0.365, "150 K": 0.501, "200 K": 0.601, "250 K": 0.674, "300 K": 0.727, "400 K": 0.794, "500 K": 0.832, "600 K": 0.855}}, "minimum_thermal_conductivity": {"method": "Cahill and Pohl's formula, for comparison, with the speeds of sound from Voigt's averages of VASP's r²SCAN+rVV10 elastic constants. For those a learned potential proposed how the ions follow a strain.", "known_error": "For about 75 oxides and nitrides, the value at 300 K was a median 1.0 times the measured one, and 0.7 to 1.6 for eight in ten. Such cells' Young's moduli average about a fifth under the measured ones, so the speeds are probably a tenth low.", "longitudinal_and_transverse_speeds_km_per_s": [4.94, 2.62], "at_300_k_w_per_m_k": 0.93, "at_high_temperature_w_per_m_k": 1.0}, "thermodynamics": {"method": "Our harmonic sums over the same r²SCAN+rVV10 modes of our DFT code, at constant volume.", "known_error": "They weren't checked against measurements. They leave out anharmonicity, expansion, the glass transition and the configurational entropy.", "heat_capacity_j_per_g_k": {"100 K": 0.137, "150 K": 0.205, "200 K": 0.259, "250 K": 0.301, "300 K": 0.332, "400 K": 0.374, "500 K": 0.399, "600 K": 0.415}, "vibrational_entropy_at_300_k_j_per_k_and_mole_of_atoms": 19.0, "zero_point_energy_mev_per_atom": 74.9}, "vibrations": {"method": "Our sums over the same harmonic r²SCAN+rVV10 modes and Allen–Feldman diffusivities of our DFT code, with the cells pooled. A participation ratio is 1 where all atoms share a mode's energy equally.", "known_error": "They weren't checked against measurements. In four cells of various glasses, VASP's wavenumbers agreed within about 5 cm⁻¹ (root mean square). So small a cell describes the lowest band poorly, and overstates a localised mode's participation ratio.", "columns": ["per cent of the modes", "their mean diffusivity in mm²/s", "per cent of the conductivity at 300 K", "their mean participation ratio at Γ", "per cent of the infrared intensity at Γ, by the Born charges of every cell"], "by_wavenumber_per_cm": {"0 to 100": [8.9, 0.549, 21.5, 0.22, 0.7], "100 to 200": [17.8, 0.345, 26.2, 0.29, 4.8], "200 to 300": [15.7, 0.267, 16.6, 0.38, 13.8], "300 to 400": [13.0, 0.256, 11.8, 0.33, 18.7], "400 to 500": [12.5, 0.263, 10.1, 0.32, 16.8], "500 to 600": [11.4, 0.26, 7.7, 0.3, 14.1], "600 to 700": [6.4, 0.287, 3.9, 0.22, 6.4], "700 to 800": [4.4, 0.146, 1.1, 0.13, 4.6], "800 to 900": [3.8, 0.09, 0.4, 0.08, 5.5], "900 to 1000": [3.7, 0.115, 0.4, 0.09, 8.2], "1000 to 1100": [2.1, 0.118, 0.2, 0.07, 5.5], "1100 to 1200": [0.3, 0.063, 0.0, 0.03, 0.9]}}, "dielectric_response": {"method": "Perturbation theory in r²SCAN+rVV10 by our DFT code, on a shifted 2×2×2 mesh, with the ions' part from the harmonic modes at Γ. One soft mode can dominate that part in a cell, so these are medians over every cell.", "known_error": "These weren't themselves checked against measurements. In 356 oxide cells both constants were a median 2% above those of a method in VASP, whose static constant erred by about 25% against measured oxides. That one was 1.6 to 1.8 times too high for five of nine films with much La or Zr, and only 0.4 to 0.6 of the four highest measured constants, those of Nb₂O₅, SrTa₂O₆, LaLuO₃ and a bismuth borate.", "electronic_dielectric_constant": 3.75, "static_dielectric_constant": 15.2, "mean_born_charges_e": {"Hf": 4.79, "O": -2.25, "Si": 3.47, "Y": 3.88}}, "notes_on_the_results": {"remarks": ["1 of the 6 melts showed Bragg peaks at first, and ended amorphous only when cooled again, faster."]}, "run_times": ["r²SCAN+rVV10 relaxation, perturbation theory with a field and Allen–Feldman sums in our DFT code, 6 runs (96 to 99 atoms): 635 to 858 s each on 16 vCPUs (AMD EPYC)."]}